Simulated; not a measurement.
{"formula": "Gd2Ti2O7", "space_group": "Fd-3m", "property": "relaxed structure and formation energy", "method": {"name": "r²SCAN", "program": "dft", "known_error": "On oxides and halides in our tests, it missed measured formation enthalpies by 0.07 eV per atom and volumes by 1% on average. Its competing phases and elements may have used one too. Put on one zero, their energies agreed within 0.13 meV per atom in nine of ten, but about one magnetic run in fifty ended in another state."}, "notes": ["A learned potential took the relaxation's first steps, and DFT finished it. No distortion of lower symmetry was looked for, except any that an order of spins or orbitals brings, so the crystal may be unstable against one.", "The hull is built from a list of measured and predicted phases of these elements, in the same method. Most of those were relaxed by a learned potential and then loosely by DFT, which in a few left the potential's cell as it was.", "In our tests the cohesive energies of 22 transition metals missed by 0.4 eV per atom on average, and a compound carries its elements' errors in proportion.", "A label such as O1 counts that element's sites, in the structure's order.", "The formation energy is relative to ferromagnetic hcp Gd, ω-Ti (lower in r²SCAN than its usual form) and O₂ molecules.", "In a wide-gap oxide of Ti, V, Nb, Ta, Mo or W, the gap in r²SCAN is typically 0 to 15% below the measured edge of absorption, by our tests.", "r²SCAN can choose the wrong magnetic order, or give one to a crystal that really has none."], "values": {"formation_energy_eV_per_atom": -3.59, "energy_above_hull_meV_per_atom": 0, "cohesive_energy_eV_per_atom": 6.98, "band_gap_eV": 3.18, "gap_is_direct": false, "least_direct_gap_eV": 3.29, "density_g_per_cm3": 6.58, "volume_Å3_per_atom": 11.98, "magnetic_order": "antiferromagnetic", "kind_of_order_is_decided_in_this_method": true, "net_moment_μB_per_formula_unit": 0.0, "dimensions_of_bonding": 3, "is_polar": false, "nearest_neighbours_Å": {"Ti–O": 1.96, "Gd–O": 2.2}, "neighbours": {"Gd": "8 O (2 at 2.20 and 6 at 2.51 Å, the nearest two 180° apart)", "Ti": "6 O at 1.96 Å [TiO₆ octahedron, angles 84 to 96°]", "O1": "4 Gd at 2.20 Å", "O2": "2 Ti at 1.96 Å (133° apart) and 2 Gd at 2.51 Å"}, "shortest_distances_of_other_pairs_Å": {"Gd–Gd": 3.6, "Gd–Ti": 3.6, "Ti–Ti": 3.6}, "lowest_mixture_of_other_formulas": [{"formula": "Gd2Ti4O11", "space_group": "C2/c", "share_of_atoms": 0.515, "formation_energy_eV_per_atom": -3.507, "structure_is_by_analogy": true}, {"formula": "Gd2TiO5", "space_group": "Pnma", "share_of_atoms": 0.485, "formation_energy_eV_per_atom": -3.664, "structure_is_from": "the Materials Project"}], "energy_above_that_mixture_meV_per_atom": -7}, "measured": ["The measured enthalpy of formation is −3.602 eV per atom, by oxide melt solution calorimetry, taken here to be of the form with space group Fd-3m (Helean et al., Journal of Nuclear Materials, 2002).", "The measured magnetic order is antiferromagnetic, k = (1/2, 1/2, 1/2), partly ordered, at 0.07 K, by neutron diffraction, on a single crystal (Paddison et al., arXiv:1506.05045, 2015).", "The measured ordered moment of its Gd atoms is 6.7 ± 0.1 μB, the largest, on the ordered three quarters of sites, at 0.03 K, by neutron diffraction, on a powder (Paddison et al., arXiv:1506.05045, 2015).", "The measured Néel temperature is 0.97 K, from the heat capacity, on a polycrystal (Raju et al., arXiv:cond-mat/9906043, 1999).", "The measured Weiss temperature is −9.6 K, from the magnetic susceptibility, on a polycrystal (Raju et al., arXiv:cond-mat/9906043, 1999).", "The measured effective moment of the f ion is 7.7 μB, fitted from 10 to 300 K, from a Curie–Weiss fit, on a polycrystal (Raju et al., arXiv:cond-mat/9906043, 1999).", "The measured melting point is 2093 K, by optical pyrometry (PMC6610347).", "The measured hyperfine field of its Gd atoms is 28.3 T, at about 0.03 K, by Mössbauer spectroscopy (Bertin et al., arXiv:cond-mat/0110334, 2001).", "A measured enthalpy of formation is usually for about 298 K, and from the elements in their standard states. It includes zero-point motion and the heat that the compound and its elements take up from 0 K, which a calculated formation energy leaves out.", "A real order can be non-collinear, or repeat over a longer distance than any of the few arrangements that are calculated.", "An ordered moment that is measured by neutrons includes the orbital part, and in an antiferromagnet is lowered by zero-point fluctuations of the spins, while a calculated one is the spin within a sphere.", "Measured: band gap 3.5 eV (cubic pyrochlore).", "Measured: density 6660 kg/m³, or 6.66 g/cm³.", "Measured: density 6660 kg/m³.", "Measured: formation enthalpy -3823 kJ/mol (high-temperature oxide melt solution calorimetry)."], "structure": {"origin_choice": 2, "cell": {"a": 10.178}, "sites": [["Gd", "16c", 0, 0, 0], ["Ti", "16d", 0.5, 0.5, 0.5], ["O", "8a", 0.125, 0.125, 0.125], ["O", "48f", 0.4225, 0.125, 0.125]], "relaxed_in": "r²SCAN", "before_relaxation": {"source": "a calculated one from the Materials Project", "space_group": "Fd-3m", "origin_choice": 2, "cell": {"a": 10.187}, "sites": [["Gd", "16c", 0, 0, 0], ["Ti", "16d", 0.5, 0.5, 0.5], ["O", "8a", 0.125, 0.125, 0.125], ["O", "48f", 0.4221, 0.125, 0.125]]}}, "notes_on_the_results": {"notes": ["Through its 8 O, Gd shares edges with 6 Gd and 6 Ti. Through its 6 O, Ti shares edges with 6 Gd, and corners with 6 Ti (Ti–O–Ti 133°).", "Learned potentials relaxed some other structures of this formula and put them higher, and DFT didn't calculate them, so one may still be lower. The nearest are in space groups Cmc2_1 and C2/m, and are estimated to lie about 35 and 55 meV per atom higher.", "The relaxed crystal is itself among the listed phases, one from the Materials Project, and the Materials Project or the COD lists a sample in its space group.", "The band gap is indirect, from X to Γ. The least direct gap lies at Γ."]}, "run_times": {"relaxation_and_ground_state": ["r²SCAN single point, 4 runs (22 atoms, 4×4×4 k-mesh, spin-polarised): from 10 s to 14 s (both of those: light settings) on 4 vCPUs (AMD EPYC), summing to 47 s.", "r²SCAN single point, 5 runs (spin-polarised): from 10 s (22 atoms, 6×6×6 k-mesh) to 22 s (44 atoms, 32 k-points, light settings) on 16 vCPUs (AMD EPYC), summing to 80 s.", "r²SCAN relaxation (22 atoms, 4×4×4 k-mesh, spin-polarised, 5 steps): 10 s on 16 vCPUs (AMD EPYC).", "r²SCAN single point with band energies, 2 runs (22 atoms, 6×6×6 k-mesh, spin-polarised): 20 s (bands at 8 k-points) and 26 s (bands at 51 k-points) on 16 vCPUs (AMD EPYC).", "Together these used 39 vCPU-minutes."]}}